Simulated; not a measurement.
{"fragment": "Rh(cyclo[CCHCHCHCH])(cod)", "formula": "RhC13H16", "abbreviations": {"cod": "1,5-cyclooctadiene, C8H12"}, "face": "Rh(111)", "about": "Part of a network of reactions for the thermal atomic layer deposition of Rh on itself. The slab was cut from the crystal at rev-vdW-DF2's lattice (a = 3.811 Å), and is 6.6 Å thick, with its lowest 50% of atoms held. In rev-vdW-DF2's tests of this slab with Cl, CO and an adatom, a finer k-mesh than the energies' moved an energy of adsorption by up to 0.01 eV (0.6%), a wider cell (where the site was the same) by 0.04 eV (2.1%), and more held layers by 0.06 eV (3.0%), where the percentages are of those energies' mean size. The clean slab has no moment in rev-vdW-DF2, but r²SCAN+rVV10 has a magnetic state that is 3 meV an atom lower, which isn't used.", "method": "Plane-wave PAW DFT. rev-vdW-DF2 made the structures and vibrations, from starts that learned potentials proposed, and r²SCAN+rVV10, optB88-vdW and RPBE are single points on those structures. optB88-vdW is close kin to rev-vdW-DF2, so their agreement shows little, and RPBE has no dispersion, so it binds large fragments too weakly. A star marks what is adsorbed. Each fragment is alone in its cell on a clean face, where a film that grows is crowded and rough. Energies are electronic, with no zero-point energy unless they say so. The slab is Rh100, with its lowest 50 atoms held, in a cell of 1.57 nm² by 25 Å, with a dipole correction. Its k-mesh is 2×2 shifted for structures and 3×3 for energies, which are extrapolated from a Gaussian smearing of 0.2 eV. Each energy had a search for lower electronic states. rev-vdW-DF2's also tested for a magnet, and the other methods have spin only where it found one. Free molecules and solids were relaxed in rev-vdW-DF2 too, in cells and meshes of their own, and each method has one cutoff for them and the slab. Atoms count as bonded within 1.22 times the sum of their covalent radii plus 0.1 Å, and hollows of different stacking aren't told apart. Wavenumbers are with the slab held still, so by the reduced mass the stretch of a bond to one of its atoms is too low, by up to about half where that atom is much the lighter.", "search": "The learned potential PET-MAD relaxed 112 starts, which were made by docking it at random sites. It then tried 96 changes to the lowest. Another learned potential relaxed 144 more starts. DFT relaxed 4 of the proposed structures.", "known_errors": ["Against 9 binding energies of H, O and small molecules on Ru, Rh and Ir, derived from measurements, the mean absolute error was 0.33 eV (29% of the mean size) in rev-vdW-DF2, 0.49 (43%) in r²SCAN+rVV10, 0.33 (29%) in optB88-vdW and 0.29 (25%) in RPBE. In rev-vdW-DF2, all of them were too strong. RPBE's error is mostly that of NH₃ and two alkanes, which it binds too weakly or not at all. In rev-vdW-DF2, 7 differences between them of over 0.2 eV (0.61 on average) were 25% off, and 100% had the right sign. So rev-vdW-DF2 missed our pass mark (0.2 eV and 25%, with differences under 50% off and 85% right in sign). Trends between faces are barely tested. No measured case had a halogen, a precursor or a large ligand, or was on Mo or a compound.", "In all 26 whole reactions that were checked against tabulated enthalpies (of metal halides, carbonyls and RuO₄), all four methods put the way from the gaseous precursor to the film too far uphill, by a mean 1.6 to 1.9 eV a molecule (47% to 57% of the mean size). Their spread doesn't show this error, and how it's shared among the steps is unknown.", "A random 75 early fragments were searched again, about three times as hard and from another seed. In rev-vdW-DF2 that found a state over 0.1 eV lower (3% of a mean formation energy) in 6 of them, by at most 0.8 eV. The larger ones among them had had about 50 to 65 starts on PET-MAD, where later ones have 112."], "first_starts_that_became_something_else_on_PET-MAD": {"Rh(cyclo[CCH2CH2CHCHCH2CH2CH])(cyclo[CCHCHCHCH])* + H*": 4, "Rh(cyclo[CCCHCHCH])(cod)* + H*": 4, "RhH(cyclo[CCH2CH2CHCHCH2CH2CH])(cyclo[CCHCHCHCH])*": 1}, "formation_energy_eV": {"reaction": "Rh(solid) + 13 CH4(g) → Rh(cyclo[CCHCHCHCH])(cod)* + 18 H2(g)", "rev-vdW-DF2": 10.97, "r²SCAN+rVV10": 12.23, "optB88-vdW": 10.97, "RPBE": 15.34, "range": "4.37 eV, 35% of their mean size (1.26 eV without RPBE)", "signs": "agree"}, "in_rev-vdW-DF2": {"bonded": "Rh to 3 Rh; C to 1 Rh (×5)", "bonds_to_the_slab_Å": {"Rh1–Rh(s)": [2.65, 2.68, 2.84], "C22–Rh(s)": [2.04], "C23–Rh(s)": [2.17], "C25–Rh(s)": [2.21], "C27–Rh(s)": [2.21], "C29–Rh(s)": [2.17]}, "own_bonds_Å": {"Rh1–C2": 2.22, "Rh1–C4": 2.17, "C2–C4": 1.41, "C4–C6": 1.5, "C6–C9": 1.54, "Rh1–C12": 2.34, "C9–C12": 1.51, "Rh1–C14": 2.23, "C12–C14": 1.39, "C14–C16": 1.51, "C2–C19": 1.52, "C16–C19": 1.54, "Rh1–C22": 2.06, "C22–C23": 1.49, "C23–C25": 1.44, "C25–C27": 1.47, "C22–C29": 1.48, "C27–C29": 1.44}, "bader_charge_e": 0.02, "bader_charges_e": {"Rh1": 0.34, "C2": -0.09, "C4": -0.06, "C6": 0.05, "C9": 0.06, "C12": -0.1, "C14": -0.09, "C16": 0.05, "C19": 0.06, "C22": -0.2, "C23": -0.1, "C25": -0.09, "C27": -0.09, "C29": -0.1}, "work_function_eV": {"clean": 5.42, "with_it": 4.17}, "d_band_centre_of_the_bonded_atoms_when_clean_eV": -1.77, "largest_move_of_a_slab_atom_Å": 0.18, "wavenumbers_cm-1": "30 58 60 80 104 115 131 167 172 205 235 250 259 280 308 311 329 371 398 420 441 469 517 570 641 654 670 726 749 756 762 765 778 807 817 829 836 855 863 874 926 931 949 971 977 982 989 991 1038 1056 1076 1089 1136 1157 1167 1202 1211 1220 1228 1271 1279 1289 1306 1320 1325 1333 1346 1359 1405 1419 1433 1462 1467 1507 2827 2893 2898 2923 2948 2954 2958 2980 2982 2997 3030 3046 3062 3064 3084 3095", "poses_and_their_eV_above_it_on_the_structures_mesh": [["Rh to 3 Rh; C to 1 Rh (×5)", 0.0], ["Rh to 3 Rh; C to 1 Rh (×5)", 0.07], ["Rh to 3 Rh; C to 2 Rh; C to 1 Rh (×4)", 0.1], ["Rh to 4 Rh; C to 1 Rh (×6)", 0.22]], "structure_Å": "Rh1 0.00 0.00 2.27; C2 0.74 -0.26 4.34; H3 1.67 0.31 4.42; C4 0.81 -1.48 3.63; H5 1.78 -1.76 3.22; C6 -0.13 -2.65 3.77; H7 0.00 -3.28 2.88; H8 0.17 -3.27 4.64; C9 -1.62 -2.25 3.89; H10 -1.89 -2.06 4.94; H11 -2.23 -3.10 3.55; C12 -1.95 -1.05 3.04; H13 -2.54 -1.28 2.13; C14 -1.90 0.29 3.39; H15 -2.47 0.98 2.75; C16 -1.51 0.84 4.74; H17 -1.24 1.90 4.61; H18 -2.39 0.82 5.41; C19 -0.32 0.10 5.37; H20 -0.66 -0.81 5.90; H21 0.14 0.74 6.14; C22 1.85 0.85 1.98; C23 2.03 2.32 2.15; H24 1.23 2.97 2.51; C25 3.43 2.62 2.23; H26 3.85 3.53 2.66; C27 4.17 1.34 2.22; H28 5.17 1.25 2.63; C29 3.21 0.28 2.12; H30 3.40 -0.74 2.47; Rh(s) 0.00 -1.77 0.04; Rh(s) -1.36 0.58 0.03; Rh(s) 1.31 0.56 0.04; Rh(s) 2.69 2.95 0.18; Rh(s) 4.07 0.57 0.16"}, "notes_on_the_results": {"doubts": ["It has a ring that lies on the slab, and holds its Rh by only one carbon, so it's well on the way to splitting."]}, "run_times": ["a search for a fragment's poses with the learned potential PET-MAD (130 atoms): 1,619 s on 16 vCPUs (AMD EPYC).", "relaxations with a learned potential, and not DFT (130 atoms): 31 s on one shared H100.", "rev-vdW-DF2 relaxation of a slab, 5 runs (100 to 130 atoms): 59 to 1,131 s each on 16 vCPUs (AMD EPYC).", "rev-vdW-DF2 single point on a slab, with a search for lower electronic states, 3 runs (100 to 130 atoms): 37 to 1,472 s each on 16 vCPUs (AMD EPYC).", "r²SCAN+rVV10 single point on a slab, with a search for lower electronic states, 2 runs (100 to 130 atoms): 352 to 529 s each on 16 vCPUs (AMD EPYC).", "optB88-vdW single point on a slab, with a search for lower electronic states, 2 runs (100 to 130 atoms): 75 to 172 s each on 16 vCPUs (AMD EPYC).", "RPBE single point on a slab, with a search for lower electronic states, 2 runs (100 to 130 atoms): 57 to 129 s each on 16 vCPUs (AMD EPYC).", "rev-vdW-DF2 force constants of an adsorbate by finite differences in the DFT code, 5 runs (130 atoms): 1,404 to 1,950 s each on 16 vCPUs (AMD EPYC)."]}